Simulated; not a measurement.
{"formula": "Y2FeCrO6", "space_group": "P2_1/c", "property": "phonon spectrum", "method": {"name": "harmonic phonons by finite displacements in r²SCAN+U", "program": "The DFT code for the forces and phonopy 4.13 for the interpolation, with our own scripts for the force constants and sums", "known_error": "In our tests of r²SCAN on magnetic insulators, mostly with a U, the highest optical frequency at Γ, without any longitudinal shift, was typically 1% from the measured one and at worst 35% (17 crystals), and the entropy, which lacks the spins' part, up to 22% too low (4)."}, "notes": ["The force constants are from frozen waves at 8 distinct wavevectors, on a superlattice that is at least 10 Å across.", "The LO–TO splitting is from Born charges and ε∞ found by perturbation theory with PBEsol+U, on the crystal as relaxed in PBEsol+U, with a U of 2.8 eV on Cr and 3.5 eV on Fe, so the longitudinal modes and the highest frequency are less sure than the rest.", "The sums over the modes are given whether or not the crystal survives to each temperature, and leave out anharmonicity, thermal expansion and the spins' part.", "The forces are those of its calculated ferrimagnetic order at 0 K.", "An instability between the calculated wavevectors could be missed, as could a weak one to a uniform strain.", "The Debye temperature is that of a Debye spectrum with the same mean frequency, and can lie far from the usual one, which rests on the sound waves.", "The dispersion's lines are in the reciprocal axes of the conventional cell, and run from Γ up to the wave that doubles the primitive cell. A point with * is interpolated, which is least sure for the lowest branches, and can make a real mode imaginary. At ζ = 0 the longitudinal modes have their shift for that direction.", "Wavevectors q are in the reciprocal axes of the conventional cell.", "The remaining notes are on the crystal's structure and ground state.", "In our tests on oxides, the gap in r²SCAN with a U missed measured ones by 0.5 eV on average, and was about as often too wide as too narrow.", "r²SCAN+U can choose the wrong magnetic order, or give one to a crystal that really has none."], "structure": {"cell": {"a": 5.266, "b": 5.569, "c": 9.229, "beta": 124.71}, "sites": [["Y", "4e", 0.2683, 0.0682, 0.7498], ["Fe", "2a", 0, 0, 0], ["Cr", "2d", 0.5, 0, 0.5], ["O", "4e", 0.1419, 0.0392, 0.2523], ["O", "4e", 0.2513, 0.6948, 0.0563], ["O", "4e", 0.3671, 0.1991, 0.057]], "relaxed_in": "r²SCAN+U (U = 2.5 eV on Fe and 1 eV on Cr)", "starting_structure": "a calculated one from the Materials Project"}, "values": {"has_imaginary_modes": false, "highest_frequency_cm-1": 674, "optical_frequencies_at_gamma_cm-1": [104, 135, 146, 148, 150, 164, 174, 178, 179, 182, 194, 202, 216, 222, 231, 262, 265, 270, 276, 279, 287, 311, 314, 318, 320, 322, 339, 340, 356, 360, 363, 383, 396, 398, 399, 413, 424, 437, 454, 460, 471, 475, 496, 502, 508, 509, 520, 522, 530, 538, 541, 543, 560, 564, 641, 651, 673], "frequencies_at_zone_boundary_cm-1": {"q = (0, 0, 1/2)": [82, 82, 95, 95, 126, 126, 148, 148, 162, 162, 178, 178, 190, 190, 210, 210, 239, 239, 260, 260, 273, 273, 286, 286, 314, 314, 328, 328, 329, 329, 341, 341, 368, 368, 385, 385, 407, 407, 418, 418, 462, 462, 467, 467, 502, 502, 510, 510, 518, 518, 530, 530, 539, 539, 548, 548, 658, 658, 667, 667], "q = (0, 1/2, 1/2)": [96, 96, 105, 105, 125, 125, 133, 133, 155, 155, 178, 178, 224, 224, 230, 230, 248, 248, 259, 259, 264, 264, 282, 282, 282, 282, 309, 309, 325, 325, 356, 356, 366, 366, 393, 393, 420, 420, 424, 424, 451, 451, 454, 454, 493, 493, 510, 510, 531, 531, 541, 541, 545, 545, 545, 545, 669, 669, 671, 671], "q = (1/2, 1/2, 1/2)": [98, 98, 106, 106, 130, 130, 139, 139, 146, 146, 182, 182, 209, 209, 213, 213, 227, 227, 254, 254, 264, 264, 271, 271, 281, 281, 321, 321, 346, 346, 349, 349, 380, 380, 406, 406, 411, 411, 432, 432, 436, 436, 458, 458, 482, 482, 496, 496, 530, 530, 542, 542, 544, 544, 578, 578, 640, 640, 657, 657], "q = (1/2, 0, 0)": [101, 107, 121, 123, 125, 128, 132, 134, 140, 150, 150, 164, 216, 228, 228, 232, 233, 246, 255, 259, 262, 264, 276, 284, 287, 305, 309, 312, 329, 329, 350, 355, 360, 368, 388, 388, 410, 419, 428, 432, 442, 453, 454, 457, 462, 491, 508, 510, 512, 516, 534, 542, 544, 556, 575, 575, 664, 667, 671, 671], "q = (0, 1/2, 0)": [103, 103, 112, 112, 135, 135, 143, 143, 163, 163, 172, 172, 174, 174, 235, 235, 241, 241, 251, 251, 272, 272, 277, 277, 296, 296, 312, 312, 328, 328, 352, 352, 378, 378, 384, 384, 411, 411, 439, 439, 445, 445, 456, 456, 496, 496, 510, 510, 527, 527, 541, 541, 546, 546, 556, 556, 661, 661, 664, 664], "q = (1/2, 0, 1/2)": [106, 106, 110, 110, 115, 115, 133, 133, 151, 151, 189, 189, 190, 190, 230, 230, 241, 241, 247, 247, 259, 259, 291, 291, 305, 305, 310, 310, 325, 325, 355, 355, 375, 375, 386, 386, 408, 408, 432, 432, 443, 443, 461, 461, 479, 479, 498, 498, 521, 521, 535, 535, 558, 558, 572, 572, 658, 658, 668, 668], "q = (1/2, 1/2, 0)": [106, 106, 114, 114, 122, 122, 128, 128, 159, 159, 171, 171, 214, 214, 219, 219, 242, 242, 248, 248, 259, 259, 265, 265, 301, 301, 310, 310, 331, 331, 367, 367, 381, 381, 396, 396, 414, 414, 425, 425, 437, 437, 458, 458, 490, 490, 496, 496, 526, 526, 533, 533, 560, 560, 562, 562, 656, 656, 658, 658]}, "dispersion_cm-1": {"(ζ, 0, 0)": {"ζ = 0": [0, 0, 0, 104, 135, 146, 148, 150, 164, 178, 179, 179, 182, 197, 216, 222, 222, 231, 262, 265, 270, 276, 285, 311, 313, 313, 320, 322, 334, 340, 341, 356, 360, 366, 383, 396, 398, 405, 418, 424, 454, 460, 471, 475, 496, 501, 505, 508, 509, 522, 523, 530, 538, 543, 556, 564, 641, 649, 651, 673], "ζ = 1/4*": [70, 75, 109, 121, 124, 130, 135, 147, 150, 163, 164, 190, 199, 205, 208, 210, 234, 236, 248, 254, 266, 281, 290, 292, 307, 312, 318, 324, 327, 331, 333, 368, 369, 370, 381, 391, 399, 411, 414, 426, 452, 454, 464, 465, 477, 495, 507, 511, 512, 522, 525, 530, 552, 556, 559, 568, 656, 657, 659, 674], "ζ = 1/2": [101, 107, 121, 123, 125, 128, 132, 134, 140, 150, 150, 164, 216, 228, 228, 232, 233, 246, 255, 259, 262, 264, 276, 284, 287, 305, 309, 312, 329, 329, 350, 355, 360, 368, 388, 388, 410, 419, 428, 432, 442, 453, 454, 457, 462, 491, 508, 510, 512, 516, 534, 542, 544, 556, 575, 575, 664, 667, 671, 671]}, "(0, ζ, 0)": {"ζ = 0": [0, 0, 0, 104, 136, 146, 148, 150, 164, 174, 178, 179, 182, 194, 202, 216, 222, 239, 262, 269, 276, 276, 279, 287, 313, 318, 319, 322, 339, 339, 340, 356, 362, 363, 392, 398, 399, 413, 424, 434, 437, 454, 471, 475, 489, 502, 508, 509, 511, 520, 522, 538, 541, 543, 560, 560, 641, 651, 655, 673], "ζ = 1/4*": [59, 67, 104, 111, 127, 141, 149, 150, 152, 162, 173, 178, 184, 193, 214, 221, 221, 233, 261, 262, 274, 274, 282, 289, 302, 311, 316, 317, 331, 332, 352, 357, 369, 372, 382, 388, 407, 415, 423, 439, 439, 452, 466, 467, 493, 502, 508, 510, 518, 524, 526, 541, 541, 549, 556, 560, 647, 657, 658, 672], "ζ = 1/2": [103, 103, 112, 112, 135, 135, 143, 143, 163, 163, 172, 172, 174, 174, 235, 235, 241, 241, 251, 251, 272, 272, 277, 277, 296, 296, 312, 312, 328, 328, 352, 352, 378, 378, 384, 384, 411, 411, 439, 439, 445, 445, 456, 456, 496, 496, 510, 510, 527, 527, 541, 541, 546, 546, 556, 556, 661, 661, 664, 664]}, "(0, 0, ζ)": {"ζ = 0": [0, 0, 0, 104, 135, 146, 149, 150, 164, 178, 179, 182, 189, 201, 213, 216, 222, 231, 262, 265, 270, 276, 279, 311, 311, 313, 320, 322, 333, 340, 342, 356, 360, 364, 383, 396, 398, 399, 424, 437, 454, 460, 471, 475, 486, 496, 503, 508, 509, 520, 522, 530, 538, 543, 559, 564, 641, 649, 651, 673], "ζ = 1/4*": [43, 50, 78, 105, 130, 132, 141, 154, 164, 164, 178, 185, 197, 198, 203, 221, 228, 235, 257, 267, 269, 274, 281, 301, 310, 315, 319, 328, 330, 338, 344, 347, 365, 367, 382, 393, 399, 404, 417, 430, 458, 462, 466, 473, 499, 501, 503, 508, 514, 521, 525, 526, 536, 544, 555, 556, 649, 654, 657, 672], "ζ = 1/2": [82, 82, 95, 95, 126, 126, 148, 148, 162, 162, 178, 178, 190, 190, 210, 210, 239, 239, 260, 260, 273, 273, 286, 286, 314, 314, 328, 328, 329, 329, 341, 341, 368, 368, 385, 385, 407, 407, 418, 418, 462, 462, 467, 467, 502, 502, 510, 510, 518, 518, 530, 530, 539, 539, 548, 548, 658, 658, 667, 667]}}, "density_of_states": {"bin_width_cm-1": 40, "percent_of_modes": [0, 1, 6, 9, 6, 7, 9, 8, 7, 7, 7, 7, 7, 10, 2, 0, 7]}, "mean_frequency_cm-1": 352, "mean_frequency_by_element_cm-1": {"Y": 182, "Fe": 256, "Cr": 322, "O": 429}, "debye_temperature_of_the_mean_frequency_K": 675, "widest_gap_cm-1": 62, "branch_groups": [{"branches": 56, "range_cm-1": [0, 578], "kinetic_energy_percent": {"O": 58, "Y": 21, "Fe": 11, "Cr": 10}}, {"branches": 4, "range_cm-1": [640, 674], "kinetic_energy_percent": {"O": 93}}], "zero_point_energy_meV_per_atom": 65.4, "vibrational_free_energy_meV_per_atom": {"50 K": 65, "100 K": 64, "200 K": 57, "298 K": 41, "600 K": -41, "1000 K": -206}, "vibrational_entropy_J_per_K_mol_atoms": {"50 K": 0.7, "100 K": 3.7, "200 K": 11.3, "298 K": 18.2, "600 K": 33.3, "1000 K": 45.5}, "isochoric_heat_capacity_J_per_K_mol_atoms": {"50 K": 2.1, "100 K": 7.0, "200 K": 15.1, "298 K": 19.3, "600 K": 23.3, "1000 K": 24.3}, "isochoric_specific_heat_at_298_K_J_per_g_K": 0.506, "mean_on_site_force_constant_N_per_m": {"Y": 219, "Fe": 250, "Cr": 364, "O": 192}, "rms_displacement_along_one_axis_at_298_K_Å": {"Y": 0.066, "Fe": 0.062, "Cr": 0.054, "O": 0.073}, "rms_displacement_along_one_axis_at_0_K_Å": {"Y": 0.036, "Fe": 0.038, "Cr": 0.035, "O": 0.054}, "rms_displacement_by_axis_at_298_K_Å": {"Y": {"a": 0.067, "b": 0.061, "c": 0.069}, "Fe": {"a": 0.063, "b": 0.063, "c": 0.062}, "Cr": {"a": 0.055, "b": 0.054, "c": 0.054}, "O": {"a": 0.073, "b": 0.071, "c": 0.074}}}, "ground_state": {"method": "r²SCAN+U", "program": "dft", "energy_above_hull_meV_per_atom": 6, "magnetic_order": "ferrimagnetic"}, "notes_on_the_results": {"notes": ["The optical frequencies at Γ are without the shift of the longitudinal modes, which takes none above the highest.", "The zone's boundary is listed only where a wave doubles the cell. The softest mode there has 53% of its kinetic energy on Y, 23% on O, 14% on Fe and 11% on Cr, and moves the atoms mostly along a."]}, "run_times": {"this_property": ["r²SCAN+U single point, 145 runs (spin-polarised): from 18 s (20 atoms, 128 k-points) to 4.1 min (40 atoms, 64 k-points) on 16 vCPUs, summing to 3.9 h.", "PBEsol+U single point (20 atoms, 48 k-points, spin-polarised): 24 s on 4 vCPUs (Intel Xeon).", "PBEsol+U single point (20 atoms, 200 k-points, spin-polarised): 18 s on 16 vCPUs (Intel Xeon).", "PBEsol+U relaxation (20 atoms, 48 k-points, spin-polarised, 5 steps): 16 s on 16 vCPUs (Intel Xeon).", "PBEsol+U single point with band energies, 3 runs (20 atoms, 200 k-points, spin-polarised): from 11 s (bands at 22 k-points) to 36 s (bands at 114 k-points) on 16 vCPUs, summing to 70 s.", "PBEsol+U DFPT permittivity and Born charges with their ground state (20 atoms, 72 k-points, further k-points of its own for the field's response, spin-polarised): 34 s on 16 vCPUs (AMD EPYC).", "phonopy, phonon spectrum and thermal properties from given force constants (20 atoms): 7 s on 4 vCPUs (AMD EPYC).", "phonopy, phonon density of states from given force constants (20 atoms): 4 s on 4 vCPUs (AMD EPYC).", "phonopy, phonon dispersion from given force constants (20 atoms): 2 s on 4 vCPUs (AMD EPYC).", "Together these used 63 vCPU-hours."]}}